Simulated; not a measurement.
{"formula": "Sr3NiP2", "space_group": "Pnma", "property": "relaxed structure and formation energy", "method": {"name": "r²SCAN+rVV10", "program": "dft"}, "notes": ["A learned potential took the relaxation's first steps, and DFT finished it. No distortion of lower symmetry was looked for, except any that an order of spins or orbitals brings, so the crystal may be unstable against one.", "The hull is built from a list of measured and predicted phases of these elements, in the same method. Most of those were relaxed by a learned potential and then loosely by DFT, which in a few left the potential's cell as it was.", "In our tests the cohesive energies of 22 transition metals missed by 0.4 eV per atom on average, and a compound carries its elements' errors in proportion.", "A label such as Sr1 counts that element's sites, in the structure's order.", "Our list of phases has no other structure of this formula, so none was compared."], "caution": "Some of these results are doubtful; see the notes after them.", "values": {"formation_energy_eV_per_atom": -0.982, "energy_above_hull_meV_per_atom": 81, "cohesive_energy_eV_per_atom": 3.95, "band_gap_eV": 0.08, "gap_is_direct": true, "least_direct_gap_eV": 0.08, "density_g_per_cm3": 4.29, "volume_Å3_per_atom": 24.76, "magnetic_order": "none", "dimensions_of_bonding": 3, "is_polar": false, "nearest_neighbours_Å": {"Ni–P": 2.43, "Sr–Ni": 2.95, "Sr–P": 2.99}, "neighbours": {"Sr1": "1 Ni at 2.95 Å and 5 P (2 at 3.15, 2 at 3.17 and 1 at 3.32 Å)", "Sr2": "2 Ni at 2.97 Å, 4 P (2 at 3.00, 1 at 3.01 and 1 at 3.20 Å) and 5 Sr (1 at 3.61, 2 at 3.81 and 2 at 3.89 Å)", "Sr3": "5 P (1 at 2.99, 2 at 3.11 and 2 at 3.20 Å), 3 Ni (1 at 3.04 and 2 at 3.13 Å) and 6 Sr at 3.61 to 3.84 Å", "Ni": "3 P (2 at 2.43 and 1 at 2.48 Å) and 6 Sr at 2.95 to 3.13 Å [NiP₃ trigonal plane]", "P1": "1 Ni at 2.48 Å and 7 Sr at 3.00 to 3.32 Å", "P2": "2 Ni at 2.43 Å (122° apart) and 7 Sr at 2.99 to 3.20 Å"}, "lowest_mixture_of_other_formulas": [{"formula": "Sr5P3", "space_group": "P6_3/mcm", "share_of_atoms": 0.667, "formation_energy_eV_per_atom": -1.217, "structure_is_by_analogy": true}, {"formula": "SrNiP", "space_group": "Cmce", "share_of_atoms": 0.25, "formation_energy_eV_per_atom": -1.006, "structure_is_by_analogy": true}, {"formula": "Ni", "share_of_atoms": 0.083}], "energy_above_that_mixture_meV_per_atom": 81}, "structure": {"cell": {"a": 11.722, "b": 4.246, "c": 11.942}, "sites": [["Sr", "4c", 0.061, 0.25, 0.1228], ["Sr", "4c", 0.2071, 0.25, 0.8039], ["Sr", "4c", 0.3809, 0.25, 0.0538], ["Ni", "4c", 0.1258, 0.25, 0.3613], ["P", "4c", 0.2983, 0.25, 0.4817], ["P", "4c", 0.4634, 0.25, 0.8166]], "relaxed_in": "r²SCAN+rVV10", "before_relaxation": {"source": "a calculated one from the Alexandria database", "space_group": "Pnma", "cell": {"a": 11.818, "b": 4.261, "c": 12.139}, "sites": [["Sr", "4c", 0.0632, 0.25, 0.1231], ["Sr", "4c", 0.2047, 0.25, 0.8061], ["Sr", "4c", 0.3818, 0.25, 0.053], ["Ni", "4c", 0.1268, 0.25, 0.362], ["P", "4c", 0.298, 0.25, 0.4815], ["P", "4c", 0.4616, 0.25, 0.8163]]}}, "notes_on_the_results": {"notes": ["With a gap as narrow as this crystal's, r²SCAN+rVV10 can put the wrong valley lowest, as it does in Ge.", "Through its 5 P, Sr1 shares edges with 9 Sr and 1 Ni, and corners with 12 Sr (Sr–P–Sr 83 to 149°) and 5 Ni. Through its 4 P, Sr2 shares a face with 1 Sr, edges with 3 Sr and 2 Ni, and corners with 15 Sr (Sr–P–Sr 73 to 150°) and 2 Ni. Through its 5 P, Sr3 shares a face with 1 Sr, edges with 6 Sr and 3 Ni, and corners with 15 Sr (Sr–P–Sr 73 to 149°) and 2 Ni. Through its 3 P, Ni shares edges with 6 Sr, and corners with 9 Sr and 2 Ni (Ni–P–Ni 122°).", "The formation energy is relative to fcc Sr (ferromagnetic in r²SCAN+rVV10, unlike the real metal; the moments lower that metal by about 8 meV per Sr atom), ferromagnetic fcc Ni and black P (measured enthalpies usually start from red P or else from white P, which lies higher).", "The relaxed crystal is itself among the listed phases, one from Alexandria.", "No lower state came from starting with parallel spins.", "The band gap is direct, at Γ. The valence bands are as high at a point near k = (0, 0, 0.25), to within 0.01 eV. Here k is in the reciprocal axes of the conventional cell.", "In r²SCAN+rVV10, a gap as narrow as this crystal's is often half the real one, or less."], "on_the_method": {"known_error": "On compounds with a large volume per atom in our tests, it missed measured formation enthalpies by 0.06 eV per atom and volumes by 1.7% on average. Its competing phases and elements may have used any of our builds. Put on one zero, their energies agreed within 0.13 meV per atom in nine of ten, but about one magnetic run in fifty ended in another state."}}, "run_times": {"relaxation_and_ground_state": ["The learned potential PET-OMat, first guess at the structure, which DFT may not use (24 atoms): 9 s on 4 vCPUs (Intel Xeon).", "r²SCAN+rVV10 single point, 5 runs (24 atoms): from 5 s (81 k-points, light settings) to 27 s (81 k-points, spin-polarised, light settings) on 16 vCPUs, summing to 82 s.", "r²SCAN+rVV10 relaxation (24 atoms, 84 k-points, 5 steps): 17 s on 16 vCPUs (AMD EPYC).", "r²SCAN+rVV10 single point with band energies, 2 runs (24 atoms, 84 k-points): 27 s (bands at 19 k-points) and 45 s (bands at 95 k-points) on 16 vCPUs (Intel Xeon).", "Together these used 46 vCPU-minutes."]}}